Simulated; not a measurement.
{"formula": "Sr2Ru2P2N", "space_group": "C2/m", "property": "electric field gradients and quadrupole couplings", "method": {"name": "r²SCAN", "program": "dft", "known_error": "In our tests on 74 crystals, 83 quadrupole couplings of various elements lay typically 10% from the measured ones, and within 25% four times in five, though small ones can be far off."}, "notes": ["The gradients are for atoms at rest. Vzz is the tensor's principal value of largest size. A coupling is the size of eQVzz/h, for the isotope's tabulated quadrupole moment Q (Stone, IAEA, INDC(NDS)-0833, 2021)."], "caution": "Some of these results are doubtful; see the notes after them.", "structure": {"cell": {"a": 11.395, "b": 3.885, "c": 7.064, "beta": 123.72}, "sites": [["Sr", "4i", 0.4381, 0, 0.6868], ["Ru", "4i", 0.1872, 0, 0.0682], ["P", "4i", 0.1912, 0, 0.7411], ["N", "2a", 0, 0, 0]], "relaxed_in": "r²SCAN", "starting_structure": "a calculated one from the Alexandria database"}, "values": {"sites": {"Sr": {"Vzz_1e21_V_per_m2": 2.45, "asymmetry": 0.04, "isotope": "87Sr", "quadrupole_coupling_size_MHz": 18.1, "highest_NQR_line_MHz": 3.02}, "Ru": {"Vzz_1e21_V_per_m2": 1.75, "asymmetry": 0.83, "isotope": "101Ru", "quadrupole_coupling_size_MHz": 19.4, "highest_NQR_line_MHz": 5.28}, "P": {"Vzz_1e21_V_per_m2": -2.82, "asymmetry": 0.55}, "N": {"Vzz_1e21_V_per_m2": 1.34, "asymmetry": 0.77, "Vzz_axis": "along b", "isotope": "14N", "quadrupole_coupling_size_MHz": 0.664, "highest_NQR_line_MHz": 0.627}}}, "ground_state": {"method": "r²SCAN", "program": "dft", "energy_above_hull_meV_per_atom": 84, "magnetic_order": "none"}, "notes_on_the_results": {"notes": ["By Löwdin's projections, N's p orbital along the axis of Vzz holds 1.33 electrons, and the two across it 1.35 each on average. These counts move charge from anions to cations, so they compare only between sites with like neighbours, and to about 0.03 electron. In our tests an imbalance of under 0.2 electron followed the gradient poorly.", "At Sr, Ru and P, a coarser mesh of k-points may change the gradient by up to a quarter, or by 0.04 × 10²¹ V/m² where it is small.", "Where the asymmetry is near 1, Vzz's sign and axis say little."]}, "run_times": {"this_property": ["r²SCAN single point with electric field gradients, 2 runs (7 atoms): 10 s (1,536 k-points) and 21 s (3,267 k-points) on 16 vCPUs (AMD EPYC).", "r²SCAN single point (7 atoms, 720 k-points): 9 s on 16 vCPUs (AMD EPYC).", "Together these used 11 vCPU-minutes."]}}